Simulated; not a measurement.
{"formula": "Ag3OF2", "space_group": "C2/m", "property": "band gap", "method": {"name": "HSE06, without phonons or spin–orbit coupling", "program": "dft", "known_error": "We have no test on such magnets, and in our tests on 44 magnetic insulators of 3d metals HSE06 missed the measured gap by 0.7 eV on average."}, "notes": ["Whether the gap is direct is judged in the zone of the magnetic cell, which is twice as large as the crystal's primitive cell and folds its bands.", "The remaining notes are on the crystal's structure and ground state.", "r²SCAN can choose the wrong magnetic order, or give one to a crystal that really has none."], "values": {"band_gap_eV": 1.27, "gap_type": "indirect", "least_direct_gap_eV": 1.45, "sizes_of_the_largest_moments_within_atomic_spheres_μB": {"Ag": 0.42, "O": 0.39}}, "structure": {"cell": {"a": 5.909, "b": 10.424, "c": 5.937, "beta": 112.17}, "sites": [["Ag", "2a", 0, 0, 0], ["Ag", "2d", 0, 0.5, 0.5], ["Ag", "4g", 0, 0.3498, 0], ["Ag", "4h", 0, 0.1422, 0.5], ["O", "4i", 0.3057, 0, 0.7489], ["F", "8j", 0.2134, 0.1929, 0.2371]], "relaxed_in": "r²SCAN", "starting_structure": "a calculated one from the Alexandria database"}, "ground_state": {"method": "r²SCAN", "program": "dft", "energy_above_hull_meV_per_atom": 44, "band_gap_eV": 0.25, "magnetic_order": "antiferromagnetic"}, "notes_on_the_results": {"notes": ["The remaining notes are on the crystal's structure and ground state.", "The crystal's relaxation began in space group Immm with 6 atoms in the primitive cell, and didn't keep that symmetry.", "Against the structure on which the magnetic orders were first compared, the lowest one's relaxation shifts atoms by up to 0.33 Å."]}, "run_times": {"this_property": ["HSE06 single point with band energies, 3 runs (24 atoms, 24 k-points, spin-polarised): from 1.7 min (bands at 7 k-points) to 3.7 min (bands at 14 k-points) on 16 vCPUs, summing to 7.6 min."]}}